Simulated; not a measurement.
{"formula": "MgZnS2", "space_group": "R3m", "property": "orbital make-up of the electronic states", "method": {"name": "r²SCAN, with Löwdin's projections of the states", "program": "our DFT code", "known_error": "In our tests on 61 crystals, our DFT code and VASP agreed within 0.05 eV on a centre and 1 point on a share nine times in ten, but another choice of orbitals often changes a share by 10 to 60% of itself, and typically moves a centre by 0.1 eV, or by 0.3 for an early metal's d and 0.7 for a metal's p."}, "notes": ["Our DFT code projects the states on free atoms' orbitals, made orthogonal by Löwdin's method, and our own script averages over energy, so counts and shares are approximate.", "A shell's centre is the mean energy of the middle 80% of its filled states, over all its element's atoms, and its marks are the means around their 10% and 90% points. Its count includes its share of the bonds, so a formally empty shell has one too.", "In our tests against measurement (in arXiv:1505.05245 and arXiv:2007.11150), r²SCAN put the d states of Zn and Cd 1.6 to 3.2 eV too high.", "Energies are from the valence-band top, and states are counted down to −17 eV. A shell may have gaps between its marks, so its centre is a mean and needn't be a level. Weight in a distant band can pull a mark far out, and the centre too.", "The shares of the highest filled and the lowest empty state are means over any states that are degenerate with them. Those within 0.3 eV can differ, since a flatter band nearby can outweigh that state.", "The remaining notes are on the crystal's structure and ground state.", "The gap in r²SCAN is typically 20 to 30% too narrow, by our tests."], "caution": "Some of these results are doubtful; see the notes after them.", "values": {"filled_shells": {"Zn 3d": {"electrons_per_atom": 10.0, "centre_eV": -5.68, "lower_mark_eV": -5.9, "upper_mark_eV": -5.0}, "S 3p": {"electrons_per_atom": 5.4, "centre_eV": -1.89, "lower_mark_eV": -4.2, "upper_mark_eV": -0.6}}, "shares_within_0.3_eV_of_the_valence_band_top_percent": {"S 3p": 91, "Zn 3d": 6, "the rest": 2}, "shares_within_0.3_eV_of_the_conduction_band_bottom_percent": {"S 3p": 7, "the rest": 93}, "shares_of_the_highest_filled_state_percent": {"S 3p": 91, "Zn 3d": 7, "the rest": 2}, "shares_of_the_lowest_empty_state_percent": {"S 3p": 3, "the rest": 97}}, "structure": {"cell": {"a": 3.904, "c": 19.182}, "sites": [["Mg", "3a", 0, 0, 0], ["Zn", "3a", 0, 0, 0.4997], ["S", "3a", 0, 0, 0.378], ["S", "3a", 0, 0, 0.8721]], "relaxed_in": "r²SCAN", "starting_structure": "a calculated one from the Alexandria database"}, "ground_state": {"method": "r²SCAN", "program": "our DFT code", "energy_above_hull_meV_per_atom": 34, "magnetic_order": "none"}, "notes_on_the_results": {"notes": ["The rest of the states lies in shells that aren't named, such as most elements' outer s, or in no orbital, as between the atoms. At the conduction-band bottom it is so large that the named shells are a poor description. Most metals' empty p shells aren't projected on, so their neighbours' counts and shares take in part of that weight."]}, "run_times": {"this_property": ["Our DFT code, r²SCAN single point with density of states (4 atoms, 8×8×8 k-mesh, 17×17×17 k-mesh for the density of states): 30 s on 4 vCPUs (AMD EPYC)."]}}